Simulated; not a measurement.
{"formula": "DyCo2Ge2", "space_group": "I4/mmm", "property": "Bader charges", "method": {"name": "r²SCAN, with Bader's analysis of the density", "program": "our DFT code", "known_error": "In our tests on ten compounds of lanthanides with 4f in the core, our DFT code's charge on the lanthanide was 0.03 to 0.08 e higher than VASP's, and no other element's differed by more."}, "notes": ["A Bader charge is not an oxidation state: in a salt it's usually smaller, and in an alloy it also counts how the atoms share the space.", "Our own script averages the atoms' charges, and gives any maximum of the density on a bond between two like atoms of a non-metal or metalloid to those atoms.", "Electrons between the atoms, as in an electride, count as an atom's unless the density has a maximum there.", "The remaining notes are on the crystal's structure and ground state.", "Dy is calculated as trivalent, with its 4f electrons held in the core, so their moment and levels are left out. Its PAW file is pslibrary's, regenerated with an added f projector that was set by agreement with VASP.", "r²SCAN can give a metal moments that are too large, or that the real one lacks, and can choose the wrong order."], "caution": "The crystal's structure or ground state is in some doubt; see the notes after the results.", "structure": {"cell": {"a": 3.996, "c": 9.828}, "sites": [["Dy", "2a", 0, 0, 0], ["Co", "4d", 0, 0.5, 0.25], ["Ge", "4e", 0, 0, 0.3698]], "relaxed_in": "r²SCAN", "starting_structure": "a calculated one from the Materials Project"}, "values": {"mean_charges_e": {"Dy": 1.64, "Co": -0.28, "Ge": -0.53}, "mean_basin_volumes_Å3": {"Dy": 16.1, "Co": 13.5, "Ge": 17.6}}, "ground_state": {"method": "r²SCAN", "program": "our DFT code", "energy_above_hull_meV_per_atom": 0, "magnetic_order_without_4f_moments": "antiferromagnetic"}, "notes_on_the_results": {"notes": ["The remaining notes are on the crystal's structure and ground state.", "In its magnetic order, a distortion strains the crystal by up to 1.1%, which is averaged out in the structure that is given."]}, "run_times": {"this_property": ["Our DFT code, r²SCAN single point with Bader charges (10 atoms, 600 k-points, spin-polarised): 54 s on 16 vCPUs (AMD EPYC)."]}}